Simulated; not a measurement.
{"formula": "Zr3GeN2", "space_group": "P6_3/mmc", "property": "orbital make-up of the electronic states", "method": {"name": "r²SCAN, with Löwdin's projections of the states", "program": "our DFT code", "known_error": "In our tests on 61 crystals, our DFT code and VASP agreed within 0.05 eV on a centre and 1 point on a share nine times in ten, but another choice of orbitals often changes a share by 10 to 60% of itself, and typically moves a centre by 0.1 eV, or by 0.3 for an early metal's d and 0.7 for a metal's p."}, "notes": ["Our DFT code projects the states on free atoms' orbitals, made orthogonal by Löwdin's method, and our own script averages over energy, so counts and shares are approximate.", "A shell's centre is the mean energy of the middle 80% of its filled states, over all its element's atoms, and its marks are the means around their 10% and 90% points. Its count includes its share of the bonds, so a formally empty shell has one too.", "What a shell has below the lowest energy that is counted, as in the 2s bands of N, O and F, is left out, so its count can be short.", "Energies are from the Fermi level, and states are counted down to −12 eV, or −17 for Ge 4s. A shell may have gaps between its marks, so its centre is a mean and needn't be a level. Weight in a distant band can pull a mark far out, and the centre too.", "Densities of states are of both spins, and are converged to about 5%, except beside narrow peaks and in dips. Those at the Fermi level are averaged over about 0.1 eV, so beside a steep edge they take in its tail.", "The rest of the states lies in shells that aren't named, such as most elements' outer s, or in no orbital, as between the atoms. Most metals' empty p shells aren't projected on, so their neighbours' counts and shares take in part of that weight."], "structure": {"cell": {"a": 3.233, "c": 19.228}, "sites": [["Zr", "2a", 0, 0, 0], ["Zr", "4f", "1/3", "2/3", 0.1373], ["Ge", "2b", 0, 0, 0.25], ["N", "4f", "1/3", "2/3", 0.5678]], "relaxed_in": "r²SCAN", "starting_structure": "a calculated one from the Open Quantum Materials Database"}, "values": {"filled_shells": {"Zr 4d": {"electrons_per_atom": 2.7, "centre_eV": -3.4, "lower_mark_eV": -6.6, "upper_mark_eV": -0.5}, "Ge 4s": {"electrons_per_atom": 1.4, "centre_eV": -8.91, "lower_mark_eV": -10.7, "upper_mark_eV": -5.5}, "Ge 4p": {"electrons_per_atom": 2.8, "centre_eV": -3.18, "lower_mark_eV": -6.3, "upper_mark_eV": -1.5}, "N 2p": {"electrons_per_atom": 4.1, "centre_eV": -5.32, "lower_mark_eV": -6.5, "upper_mark_eV": -3.8}}, "states_at_the_fermi_level_per_eV_per_atom": 0.3, "mean_states_per_eV_per_atom_in_ranges_from_the_fermi_level": {"−1.5 to 0 eV": 0.33, "−0.3 to 0 eV": 0.31, "0 to 0.3 eV": 0.34, "0 to 1.5 eV": 0.48}, "shares_at_the_fermi_level_percent": {"Zr 4d": 73, "Ge 4p": 12, "N 2p": 9, "Ge 4s": 2, "the rest": 4}, "states_at_the_fermi_level_per_eV_per_atom_of_its_element": {"Zr 4d": 0.44, "Ge 4s": 0.036, "Ge 4p": 0.22, "N 2p": 0.085}}, "ground_state": {"method": "r²SCAN", "program": "our DFT code", "energy_above_hull_meV_per_atom": 102, "magnetic_order": "none"}, "notes_on_the_results": {"notes": ["Within 1.5 eV of the Fermi level the density of states, per eV and atom and averaged over about 0.1 eV, is highest (0.70) at +0.95 eV. Within 1.5 eV of the Fermi level it is lowest (0.19) at the lower end of that range."]}, "run_times": {"this_property": ["Our DFT code, r²SCAN single point with density of states (12 atoms, 507 k-points, 2,116-point k-mesh for the density of states): 22 s on 16 vCPUs (AMD EPYC)."]}}